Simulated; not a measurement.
{"formula": "Na3PaSn2Se6", "space_group": "C2/m", "property": "band gap", "method": {"name": "HSE06, without phonons or spin–orbit coupling, but for the values that name the coupling", "program": "dft", "known_error": "In our three tests on gaps that end in an empty f level, HSE06 without spin–orbit coupling lay 0 to 1.1 eV above the measured optical gap."}, "notes": ["The change that spin–orbit coupling makes to the gap is from HSE06 made self-consistent with it.", "Coordinates of k are in the reciprocal axes of the conventional cell.", "The remaining notes are on the crystal's structure and ground state.", "Few compounds of Pa have been made, so a missing competing phase is likelier than usual."], "structure": {"cell": {"a": 7.366, "b": 12.768, "c": 7.133, "beta": 110.26}, "sites": [["Na", "2a", 0, 0, 0], ["Na", "4g", 0, 0.3258, 0], ["Pa", "2d", 0, 0.5, 0.5], ["Sn", "4h", 0, 0.1651, 0.5], ["Se", "4i", 0.2648, 0, 0.7329], ["Se", "8j", 0.2352, 0.3432, 0.7347]], "relaxed_in": "r²SCAN+rVV10", "starting_structure": "a calculated one from the Alexandria database"}, "values": {"band_gap_eV": 1.74, "gap_type": "indirect", "valence_top_at": "zone-boundary point k = (0, 1, 0)", "conduction_bottom_at": "zone-boundary point k = (0, 1, 0.5)", "least_direct_gap_eV": 1.8, "least_direct_gap_at": "zone-boundary point k = (0.5, 0.5, 0)", "band_gap_with_spin_orbit_eV": 1.61, "least_direct_gap_with_spin_orbit_eV": 1.66}, "ground_state": {"method": "r²SCAN+rVV10", "program": "dft", "energy_above_hull_meV_per_atom": 2, "band_gap_eV": 1.04, "band_gap_with_spin_orbit_eV": 0.87, "magnetic_order": "none"}, "run_times": {"this_property": ["HSE06 single point with band energies, 2 runs (12 atoms): 3.0 min (18 k-points, bands at 4 k-points) and 3.3 min (60 k-points, bands at 5 k-points) on 16 vCPUs.", "HSE06+SOC single point with band energies (12 atoms, 18 k-points, bands at 4 k-points): 7.5 min on 32 vCPUs (Intel Xeon).", "Together these used 5.7 vCPU-hours."]}}